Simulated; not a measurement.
{"formula": "CoNiSi", "space_group": "Pnma", "property": "relaxed structure and formation energy", "method": {"name": "r²SCAN", "program": "dft", "known_error": "On magnetic metals in our tests, it missed measured formation enthalpies by 0.08 eV per atom and volumes by 2% on average. Its competing phases and elements may have used any of our builds. Put on one zero, their energies agreed within 0.13 meV per atom in nine of ten, but about one magnetic run in fifty ended in another state."}, "notes": ["A learned potential took the relaxation's first steps, and DFT finished it. No distortion of lower symmetry was looked for, except any that an order of spins or orbitals brings, so the crystal may be unstable against one.", "The hull is built from a list of measured and predicted phases of these elements, in the same method. Most of those were relaxed by a learned potential and then loosely by DFT, which in a few left the potential's cell as it was.", "In our tests the cohesive energies of 22 transition metals missed by 0.4 eV per atom on average, and a compound carries its elements' errors in proportion.", "The states at the Fermi level are averaged over about 0.1 eV.", "A crystal with this formula and space group has been made, but this one began from another, predicted structure, and needn't have the same arrangement of atoms.", "The formation energy is relative to ferromagnetic fcc Co (lower in r²SCAN than its usual form), ferromagnetic fcc Ni and diamond Si.", "r²SCAN puts the magnetic metals Cr, Fe and Co too low in energy beside many of their compounds, so one that has been made can seem unstable, most of all where that element is among its competing phases. In our tests, the formation energies of CoSb, Co₂P, Zr₂Co, HfCo₂, FeGe, FeSi and Cr₃Si lay about 0.1 to 0.2 eV per atom above measured ones, but those of Pt's alloys with Cr or Fe (CrPt₃, FePt, FePt₃ and Fe₃Pt) lay about as far below.", "r²SCAN can give a metal moments that are too large, or that the real one lacks, and can choose the wrong order."], "caution": "Some of these results are doubtful; see the notes after them.", "structure": {"cell": {"a": 6.46, "b": 2.621, "c": 7.524}, "sites": [["Co", "4c", 0.1181, 0.25, 0.0959], ["Ni", "4c", 0.0485, 0.25, 0.6457], ["Si", "4c", 0.2597, 0.25, 0.37]], "relaxed_in": "r²SCAN", "before_relaxation": {"source": "a calculated one from the Alexandria database", "space_group": "Pnma", "cell": {"a": 6.513, "b": 2.632, "c": 7.625}, "sites": [["Co", "4c", 0.1206, 0.25, 0.0954], ["Ni", "4c", 0.0451, 0.25, 0.645], ["Si", "4c", 0.2631, 0.25, 0.3683]]}}, "values": {"formation_energy_eV_per_atom": -0.353, "energy_above_hull_meV_per_atom": 71, "cohesive_energy_eV_per_atom": 5.04, "band_gap_eV": 0.0, "states_at_fermi_level_per_eV_per_atom": 0.59, "unenhanced_sommerfeld_coefficient_mJ_per_K2_per_mol_of_atoms": 1.39, "density_g_per_cm3": 7.6, "volume_Å3_per_atom": 10.62, "magnetic_order": "ferromagnetic", "kind_of_order_is_decided_in_this_method": false, "net_moment_μB_per_formula_unit": 0.57, "dimensions_of_bonding": 3, "is_polar": false, "nearest_neighbours_Å": {"Co–Si": 2.26, "Ni–Si": 2.39}, "neighbours": {"Co": "4 Si (1 at 2.26, 2 at 2.29 and 1 at 2.33 Å), 4 Co (2 at 2.48 and 2 at 2.62 Å) and 4 Ni (2 at 2.55 and 2 at 2.58 Å) [anticuboctahedron]", "Ni": "5 Si (2 at 2.39, 2 at 2.47 and 1 at 2.48 Å), 4 Co (2 at 2.55 and 2 at 2.58 Å) and 4 Ni (2 at 2.62 and 2 at 2.63 Å)", "Si": "4 Co (1 at 2.26, 2 at 2.29 and 1 at 2.33 Å), 5 Ni (2 at 2.39, 2 at 2.47 and 1 at 2.48 Å) and 2 Si at 2.62 Å"}, "lowest_mixture_of_other_formulas": [{"formula": "Ni2Si", "space_group": "Pnma", "share_of_atoms": 0.5, "formation_energy_eV_per_atom": -0.529, "structure_is_from": "the Materials Project"}, {"formula": "Co3Si", "space_group": "Fm-3m", "share_of_atoms": 0.333, "formation_energy_eV_per_atom": -0.24, "structure_is_by_analogy": true}, {"formula": "CoSi", "space_group": "P2_13", "share_of_atoms": 0.167, "formation_energy_eV_per_atom": -0.479, "structure_is_from": "the Materials Project"}], "energy_above_that_mixture_meV_per_atom": 71}, "notes_on_the_results": {"notes": ["Another structure of this formula, one from the Materials Project in space group Pnma too but with its atoms arranged differently, lies 65 meV per atom below the crystal. That structure has a formation energy of −0.418 eV per atom and 10.6 Å³ per atom, and is listed with 12 atoms in its primitive cell. On its own mesh of k-points, that structure's gap is zero in r²SCAN.", "The magnetic order is undecided, since the lowest states are too close to rank with confidence."]}, "run_times": {"relaxation_and_ground_state": ["The learned potential PET-OMat, first guess at the structure, which DFT may not use (12 atoms): 10 s on 4 vCPUs (Intel Xeon).", "r²SCAN single point, 2 runs (12 atoms): 9 s (360 k-points, light settings) and 17 s (84 k-points, spin-polarised) on 4 vCPUs (AMD EPYC).", "r²SCAN single point, 18 runs (spin-polarised): from 8 s (12 atoms, 360 k-points, light settings) to 52 s (12 atoms, 700 k-points) on 16 vCPUs (AMD EPYC), summing to 6.4 min.", "r²SCAN relaxation, 3 runs (12 atoms, 320 k-points, spin-polarised, 5 steps): 19 to 38 s each on 16 vCPUs (AMD EPYC), summing to 78 s.", "r²SCAN single point, 3 runs (24 atoms, spin-polarised, light settings): from 59 s (180 k-points) to 3.4 min (192 k-points) on 16 vCPUs (AMD EPYC), summing to 6.4 min.", "r²SCAN single point with band energies (12 atoms, 700 k-points, bands at 318 k-points, spin-polarised): 52 s on 16 vCPUs (Intel Xeon).", "Together these used 4.0 vCPU-hours."]}}